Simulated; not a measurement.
{"material": "amorphous Ge₃₆As₂₀Se₄₄", "family": "selector and phase-change alloys", "design": {"base": "Se", "second": "As", "second_percent": 20, "third": "Ge", "third_percent": 36, "fourth": null, "fourth_percent": 0}, "nominal_atomic_percent": {"As": 20.0, "Ge": 36.0, "Se": 44.0}, "method": "A learned potential (a NEP) cooled 6 melts of about 100 atoms (starting temperature 1200 K) at 0.7 K/ps, under 0.3 GPa, and another, PET-MAD, annealed them. r²SCAN+rVV10 then relaxed each glass's atoms and volume at 0 K. The melts were cooled under a load, which was chosen to bring six trial glasses near their measured densities. So fast a quench leaves more disorder than a real glass has, and the composition may really crystallise or unmix. VASP then calculated the cells in r²SCAN+rVV10 at one k-point, without spin. A cell counts as relaxed if no force is over 0.15 eV/Å. A learned potential proposes how the ions follow a strain or a field, and directions in which it slides are pinned. That can leave one cell's modulus a fifth too high. The moduli are Voigt's averages, an upper bound. Neighbours are counted within 0.4 Å of the sum of their covalent radii but not across four-membered rings, and their means are over the atoms. The mean bond length averages each kind of bond's median. The formation energy is from the elements' crystals and molecules, whose runs had their own cutoff and k-meshes, with no correction. The electrons' responses are plain r²SCAN's. The spectrum is of independent electrons on a finer mesh, with the empty bands raised by HSE06's shift. Tauc's line is fitted where α is 100,000 to 400,000 per cm. The index is at 1550 nm, from that spectrum alone. The index leaves out the defects' absorption, below the Tauc gap or under 0.25 eV in r²SCAN. A nearly gapless cell's index can be a fifth from the others'.", "check_against_measurements": {"summary": "Against measurements on chalcogenide films and glasses, this method's mean error, and its root-mean-square error in a change, were: density 3% low and 4% (32 cases, and 1 with no value); Young's modulus 14% low and 20% (32 cases); index 7% high and 11% (18 cases); dielectric constant κ 4% high and 24% (8 cases, and 2 with no value); Tauc gap 22% low and 29% (27 cases). Over amorphous materials of all sorts, they were 1% high and 2% for 50 bond lengths, and 1% high and 13% for 53 coordination numbers. Between like materials the Tauc gap did no better than predicting no change. There were too few cases to judge dielectric constant κ. No formation energy or thermal conductivity was compared.", "properties": {"density": {"bar": "met", "least_change_taken_as_resolved": "10%"}, "Young's modulus": {"bar": "missed, with an error in a change of 20%, against a bar of 13% and 44% for predicting no change", "least_change_taken_as_resolved": "22%"}, "refractive index": {"bar": "missed, with an error in a change of 11%, against a bar of 3.5% and 22% for predicting no change", "least_change_taken_as_resolved": "13%"}, "mean bond length": {"bar": "missed, with an error in a change of 2.7% among films, against a bar of 2% and 22% for predicting no change", "least_change_taken_as_resolved": "4%"}, "mean coordination number": {"bar": "missed, with an error in a change of 13% (15% among films), against a bar of 10% and 69% for predicting no change", "least_change_taken_as_resolved": "17%"}}, "failed": {"Tauc gap, between like materials": "an error in a change of 29%, against a bar of 9% and 24% for predicting no change"}}, "remarks": ["Tauc's line is fitted to the cells' mean r²SCAN spectrum of independent electrons, raised by that much, where α is 100,000 to 400,000 cm⁻¹."], "density_g_per_cm3": {"mean": 4.629, "standard_error": 0.036, "cells": 6}, "youngs_modulus_gpa": {"mean": 28.096, "standard_error": 1.116, "cells": 6}, "refractive_index": {"mean": 3.249, "standard_error": 0.028, "cells": 4}, "static_dielectric_constant": {"mean": 14.806, "standard_error": 0.871, "cells": 4}, "tauc_gap_ev": {"mean": 1.011, "standard_error": 0.073, "cells": 4}, "mean_coordination": {"mean": 2.927, "standard_error": 0.008, "cells": 6}, "mean_bond_length_angstrom": {"mean": 2.442, "standard_error": 0.003, "cells": 6}, "formation_energy_ev_per_atom": {"mean": -0.091, "standard_error": 0.003, "cells": 6}, "reuss_lower_bound_on_youngs_modulus_gpa": 24.791, "neighbours": {"As": {"As": {"number": 1.167, "median_distance_angstrom": 2.485}, "Ge": {"number": 1.433, "median_distance_angstrom": 2.487}, "Se": {"number": 0.475, "median_distance_angstrom": 2.408}}, "Ge": {"As": {"number": 0.796, "median_distance_angstrom": 2.487}, "Ge": {"number": 0.62, "median_distance_angstrom": 2.546}, "Se": {"number": 2.37, "median_distance_angstrom": 2.411}}, "Se": {"As": {"number": 0.216, "median_distance_angstrom": 2.408}, "Ge": {"number": 1.939, "median_distance_angstrom": 2.411}}}, "spectrum": {"note": "Near and below the gap it includes the defect states that so fast a quench leaves.", "photon_energy_ev": [0.5, 1.0, 1.5, 2.0, 2.5, 3.0, 3.5, 4.0], "epsilon_2": [0.021, 1.087, 2.539, 4.985, 6.984, 8.454, 9.493, 10.339]}, "notes_on_the_results": {"remarks": ["HSE06's highest filled and lowest empty levels at Γ, which may be a defect's, lie 0.86, 0.79, 0.70, 1.45 eV apart in the cells. It puts the six levels on each side of the gap 0.40 eV further apart, on average, than r²SCAN does.", "The cells' own indices are 3.308, 3.243, 3.269, 3.174, and those cells' mean density is 4.631 g/cm³."]}, "run_times": ["melt and quench on a learned NEP in LAMMPS, and an anneal on PET-MAD-S 1.6, 6 runs (100 atoms): 1,177 to 1,330 s each on 4 vCPUs (AMD EPYC).", "r²SCAN+rVV10 relaxation in VASP, 6 runs (100 atoms): 606 to 2,487 s each on 16 vCPUs (AMD EPYC, Intel Xeon).", "r²SCAN response to a field in VASP, 4 runs (100 atoms): 1,177 to 3,883 s each on 16 vCPUs (AMD EPYC, Intel Xeon).", "r²SCAN+rVV10 force constants in VASP, 4 runs (100 atoms): 424 to 867 s each on 16 vCPUs (AMD EPYC, Intel Xeon).", "r²SCAN+rVV10 elastic constants in VASP, 6 runs (100 atoms): 800 to 2,831 s each on 16 vCPUs (AMD EPYC, Intel Xeon).", "HSE06 levels in VASP, 4 runs (100 atoms): 157 to 226 s each on 16 vCPUs (AMD EPYC, Intel Xeon).", "r²SCAN optical spectrum in VASP, 4 runs (100 atoms): 407 to 798 s each on 16 vCPUs (AMD EPYC, Intel Xeon)."]}